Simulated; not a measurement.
{"formula": "Sr4ZnRe2O12", "space_group": "R-3m", "property": "orbital make-up of the electronic states", "method": {"name": "r²SCAN, with Löwdin's projections of the states", "program": "our DFT code", "known_error": "In our tests on 61 crystals, our DFT code and VASP agreed within 0.05 eV on a centre and 1 point on a share nine times in ten, but another choice of orbitals often changes a share by 10 to 60% of itself, and typically moves a centre by 0.1 eV, or by 0.3 for an early metal's d and 0.7 for a metal's p."}, "notes": ["Our DFT code projects the states on free atoms' orbitals, made orthogonal by Löwdin's method, and our own script averages over energy, so counts and shares are approximate.", "A shell's centre is the mean energy of the middle 80% of its filled states, over all its element's atoms, and its marks are the means around their 10% and 90% points. Its count includes its share of the bonds, so a formally empty shell has one too.", "What a shell has below the lowest energy that is counted, as in the 2s bands of N, O and F, is left out, so its count can be short.", "In our tests against measurement (in arXiv:1505.05245 and arXiv:2007.11150), r²SCAN put the d states of Zn and Cd 1.6 to 3.2 eV too high.", "Energies are from the valence-band top, and states are counted down to −12 eV, or −17 for Zn 3d. A shell may have gaps between its marks, so its centre is a mean and needn't be a level. Weight in a distant band can pull a mark far out, and the centre too.", "The shares of the highest filled and the lowest empty state are means over any states that are degenerate with them. Those within 0.3 eV can differ, since a flatter band nearby can outweigh that state.", "The rest of the states lies in shells that aren't named, such as most elements' outer s, or in no orbital, as between the atoms. Most metals' empty p shells aren't projected on, so their neighbours' counts and shares take in part of that weight.", "The empty d shell of Sr is projected on for the shares, and not for the counts.", "The d shell of Sr is wide enough to take in part of the neighbours' states, so its weight in the filled states can be too high.", "These states are calculated without spin–orbit coupling, which would split Re 5d.", "The remaining notes are on the crystal's structure and ground state.", "The gap of an oxide of Zn, Cd, In or tetravalent Sn in r²SCAN is often half the real one."], "values": {"filled_shells": {"Zn 3d": {"electrons_per_atom": 9.9, "centre_eV": -3.83, "lower_mark_eV": -5.4, "upper_mark_eV": -1.3}, "Re 5d": {"electrons_per_atom": 3.8, "centre_eV": -5.15, "lower_mark_eV": -5.8, "upper_mark_eV": -3.8}, "O 2p": {"electrons_per_atom": 5.0, "centre_eV": -2.34, "lower_mark_eV": -5.4, "upper_mark_eV": -0.4}}, "shares_within_0.3_eV_of_the_valence_band_top_percent": {"O 2p": 91, "Zn 3d": 5, "Sr 4d": 1, "Re 5d": 1, "the rest": 2}, "shares_within_0.3_eV_of_the_conduction_band_bottom_percent": {"Re 5d": 55, "O 2p": 33, "Sr 4d": 6, "the rest": 5}, "shares_of_the_highest_filled_state_percent": {"O 2p": 94, "Zn 3d": 4, "Sr 4d": 1, "the rest": 1}, "shares_of_the_lowest_empty_state_percent": {"Re 5d": 58, "O 2p": 28, "Sr 4d": 8, "the rest": 6}}, "structure": {"cell": {"a": 5.545, "c": 26.838}, "sites": [["Sr", "6c", 0, 0, 0.1318], ["Sr", "6c", 0, 0, 0.2922], ["Zn", "3a", 0, 0, 0], ["Re", "6c", 0, 0, 0.4213], ["O", "18h", 0.1582, 0.8418, 0.6227], ["O", "18h", 0.1622, 0.8378, 0.4566]], "relaxed_in": "r²SCAN", "starting_structure": "a calculated one from the Materials Cloud three-dimensional crystals database, as copied in the data set Massive Atomic Diversity"}, "ground_state": {"method": "r²SCAN", "program": "our DFT code", "energy_above_hull_meV_per_atom": 7, "magnetic_order": "none"}, "run_times": {"this_property": ["Our DFT code, r²SCAN single point with density of states, 2 runs (19 atoms, 6×6×6 k-mesh, 12×12×12 k-mesh for the density of states): 26 to 27 s each on 16 vCPUs (AMD EPYC).", "Of these, the runs added for the analysis of the shells (methods run: r²SCAN) used 6.9 vCPU-minutes.", "Of these, the runs added for the analysis of the band edges (methods run: r²SCAN) used 7.2 vCPU-minutes.", "A calculation may also rest on runs that weren't added for it."]}}